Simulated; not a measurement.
{"material": "amorphous Hf₀.₈Si₀.₂O₂ on 4H-SiC", "family": "amorphous insulators on GaN and silicon carbide", "design": {"channel": "4H-SiC", "host": "Hf", "guest": "Si", "share": 0.2, "nitrogen": 0}, "what": "one cell of amorphous Hf₀.₈Si₀.₂O₂", "formula": "Hf28O70Si7", "method": "Quenched from the melt with the learned potential PET-MAD, which also gave the vibrations, and relaxed with its cell in r²SCAN (our DFT code). The gap with vibrations is from one snapshot, so its difference from the gap at rest is noisy. A gap is at Γ. It passes over one filled level for every 20 anions, and up to as many empty ones that are spread over fewer than ten atoms. The optical permittivity is from r²SCAN in VASP.", "check_against_measurements": {"summary": "Barriers for holes were compared with 18 photoemission values from three groups, mostly of simple oxides on GaN. A change of insulator within one group's values was 0.63 eV off, against 1.03 eV for predicting no change, but among the metal oxides alone it was hardly better than predicting no change. Barriers for electrons failed the same check (1.6 eV off, no better than no change), and oxynitrides, the interface's own dipole and the other properties are unchecked.", "properties": {"barrier for holes": {"bar": "missed, with an error in a change of 0.63 eV, where 0.5 was allowed and predicting no change gives 1.03", "least_change_taken_as_resolved": "0.65 eV"}}, "failed": {"barrier for electrons": "an error in a change of 1.63 eV, against a bar of 0.50 and 1.60 for predicting no change"}}, "known_limit": "Against 12 measured cases on GaN and SiC, ten of this method's conduction edges were within about 0.8 eV, as often high as low. MgO's was about 3 eV too low, and that of an oxide of Al and Ti 1.5 eV too high. So a change in the barrier for electrons between insulators was no better than predicting none.", "caveats": ["By our own rule, a cell is partly crystallised if its cations' strongest Bragg peak is over half a perfect crystal's. Glassy ones have 0.15 to 0.4 of it, and some lie between.", "The hybrid's gaps of these glasses can miss those of real films by about 2 eV either way. Silica's is 9.9 eV against a measured 8.9 (Afanas'ev and Stesmans, 2000), and MgO's barriers on GaN are 2.3 eV for holes and 0.1 for electrons, against a measured 1.2 and 2.8 (Supardan and colleagues, 2019)."], "quench_ps": 13.8, "partly_crystallised": false, "density_g_cm3": 6.947, "optical_permittivity_zz": 3.291, "gap_ev": {"r2scan": 4.619, "hse06": 5.757, "dielectric_dependent_pbe0": 7.048, "dielectric_dependent_pbe0_with_vibrations": 6.89}, "cations": {"Hf": {"anions_around": 6.107, "median_bond_angstrom": 2.1}, "Si": {"anions_around": 4.0, "median_bond_angstrom": 1.634}}, "largest_force_left_ev_angstrom": 0.066, "structure_from_learned_potential": {"lattice_angstrom": [[11.527, 0.0, 0.0], [0.0, 11.527, 0.0], [0.0, 0.0, 11.527]], "sites_fractional": [["Hf", 0.0166, 0.8173, 0.2953], ["O", 0.2844, 0.2463, 0.9148], ["O", 0.4124, 0.7406, 0.727], ["Hf", 0.838, 0.5115, 0.6904], ["O", 0.7824, 0.0839, 0.1187], ["O", 0.53, 0.1091, 0.3782], ["O", 0.2724, 0.0129, 0.2526], ["O", 0.1198, 0.8805, 0.8734], ["O", 0.8072, 0.5987, 0.0666], ["O", 0.2183, 0.6194, 0.168], ["O", 0.7068, 0.9807, 0.2879], ["O", 0.4947, 0.9684, 0.1903], ["O", 0.8586, 0.2872, 0.4806], ["O", 0.2669, 0.6138, 0.565], ["Si", 0.1997, 0.5881, 0.3056], ["Hf", 0.4811, 0.7959, 0.5645], ["Si", 0.5127, 0.454, 0.9366], ["O", 0.1699, 0.7244, 0.3519], ["Hf", 0.9954, 0.2781, 0.5818], ["Hf", 0.7111, 0.3451, 0.4199], ["O", 0.7126, 0.2009, 0.7851], ["Hf", 0.5768, 0.3026, 0.6993], ["Hf", 0.1714, 0.7876, 0.5274], ["O", 0.5181, 0.384, 0.4138], ["O", 0.8513, 0.8055, 0.6842], ["O", 0.4274, 0.3926, 0.6525], ["O", 0.327, 0.1229, 0.492], ["Hf", 0.2825, 0.7953, 0.8269], ["O", 0.4261, 0.1888, 0.7088], ["O", 0.9774, 0.4589, 0.5706], ["O", 0.8868, 0.1447, 0.894], ["O", 0.6858, 0.9621, 0.8745], ["Hf", 0.7239, 0.8067, 0.814], ["Hf", 0.5848, 0.8345, 0.2893], ["O", 0.2538, 0.7008, 0.9636], ["Si", 0.229, 0.737, 0.095], ["O", 0.9066, 0.8451, 0.4318], ["O", 0.3436, 0.0648, 0.0407], ["O", 0.517, 0.3222, 0.8746], ["Hf", 0.2198, 0.0791, 0.904], ["Hf", 0.0088, 0.9103, 0.0097], ["O", 0.9244, 0.673, 0.2846], ["Hf", 0.0041, 0.782, 0.7565], ["Hf", 0.1969, 0.0991, 0.3818], ["Hf", 0.608, 0.1227, 0.2125], ["Si", 0.8354, 0.012, 0.2326], ["O", 0.1029, 0.806, 0.1184], ["Hf", 0.4795, 0.5642, 0.3819], ["O", 0.584, 0.1618, 0.0338], ["O", 0.2069, 0.1381, 0.7356], ["Si", 0.8571, 0.2025, 0.7694], ["Hf", 0.398, 0.5637, 0.687], ["Hf", 0.955, 0.0016, 0.511], ["Hf", 0.2881, 0.3083, 0.7387], ["O", 0.7812, 0.9873, 0.5469], ["O", 0.9134, 0.9076, 0.1706], ["O", 0.6437, 0.4839, 0.9746], ["O", 0.8155, 0.6182, 0.5547], ["O", 0.0853, 0.0608, 0.0077], ["O", 0.9036, 0.3337, 0.7401], ["O", 0.0664, 0.1439, 0.4915], ["O", 0.4703, 0.546, 0.8438], ["O", 0.3189, 0.8812, 0.5653], ["O", 0.7979, 0.4842, 0.3527], ["O", 0.7835, 0.6006, 0.8283], ["O", 0.6357, 0.785, 0.6616], ["O", 0.3198, 0.5271, 0.3409], ["O", 0.6609, 0.7607, 0.1642], ["Hf", 0.1267, 0.5391, 0.6471], ["O", 0.9189, 0.0589, 0.3326], ["O", 0.0548, 0.8969, 0.6218], ["O", 0.6023, 0.8825, 0.4645], ["O", 0.0909, 0.5102, 0.3462], ["O", 0.8986, 0.8339, 0.8986], ["O", 0.2515, 0.2497, 0.3259], ["O", 0.4322, 0.4159, 0.0458], ["O", 0.9967, 0.6012, 0.7527], ["O", 0.6984, 0.2461, 0.2863], ["O", 0.3267, 0.8377, 0.1186], ["O", 0.9217, 0.1326, 0.6638], ["O", 0.6468, 0.7185, 0.9369], ["O", 0.456, 0.2254, 0.2022], ["O", 0.7051, 0.7209, 0.3756], ["Hf", 0.7606, 0.7917, 0.5261], ["Hf", 0.4166, 0.248, 0.3714], ["O", 0.6323, 0.2242, 0.552], ["O", 0.505, 0.6155, 0.5523], ["O", 0.5883, 0.55, 0.2549], ["O", 0.5104, 0.9877, 0.631], ["Hf", 0.4271, 0.2458, 0.0256], ["O", 0.3286, 0.964, 0.818], ["Hf", 0.6233, 0.052, 0.5193], ["Hf", 0.7431, 0.6218, 0.2283], ["Si", 0.7214, 0.6006, 0.9576], ["Hf", 0.725, 0.1039, 0.9463], ["O", 0.4557, 0.746, 0.3764], ["O", 0.1729, 0.7311, 0.7122], ["O", 0.1098, 0.929, 0.4101], ["O", 0.0444, 0.6667, 0.5333], ["Hf", 0.3461, 0.0452, 0.6528], ["O", 0.6886, 0.4264, 0.6571], ["O", 0.2524, 0.4867, 0.7654], ["Si", 0.3576, 0.9725, 0.1514], ["Hf", 0.9422, 0.5618, 0.4241], ["O", 0.1567, 0.3488, 0.6275]]}, "structure_after_r2scan": {"lattice_angstrom": [[11.532, 0.013, 0.061], [0.013, 11.416, 0.322], [0.061, 0.322, 11.475]], "sites_fractional": [["Hf", 0.0171, 0.8153, 0.2981], ["O", 0.2833, 0.2396, 0.9054], ["O", 0.4076, 0.7374, 0.7257], ["Hf", 0.8417, 0.5054, 0.7053], ["O", 0.7739, 0.0799, 0.1173], ["O", 0.5264, 0.1274, 0.3748], ["O", 0.2794, 0.0159, 0.2588], ["O", 0.1179, 0.8881, 0.8737], ["O", 0.8047, 0.581, 0.0734], ["O", 0.2116, 0.6153, 0.1756], ["O", 0.7035, 0.9962, 0.3047], ["O", 0.4969, 0.9655, 0.1944], ["O", 0.8826, 0.3384, 0.4654], ["O", 0.2681, 0.6227, 0.5686], ["Si", 0.1987, 0.5852, 0.3163], ["Hf", 0.4757, 0.8028, 0.5623], ["Si", 0.5149, 0.4469, 0.9303], ["O", 0.1715, 0.7237, 0.3538], ["Hf", 0.0028, 0.2808, 0.5839], ["Hf", 0.713, 0.3424, 0.404], ["O", 0.7145, 0.1868, 0.7875], ["Hf", 0.5822, 0.2937, 0.6958], ["Hf", 0.167, 0.787, 0.5279], ["O", 0.5327, 0.3976, 0.3906], ["O", 0.8471, 0.7881, 0.6895], ["O", 0.4347, 0.3911, 0.643], ["O", 0.3238, 0.138, 0.486], ["Hf", 0.2797, 0.7943, 0.8234], ["O", 0.4316, 0.1827, 0.706], ["O", 0.9826, 0.461, 0.596], ["O", 0.8839, 0.0984, 0.8871], ["O", 0.6656, 0.9443, 0.8761], ["Hf", 0.7169, 0.7925, 0.8181], ["Hf", 0.5908, 0.8245, 0.2873], ["O", 0.2562, 0.706, 0.9701], ["Si", 0.2242, 0.738, 0.1008], ["O", 0.9009, 0.8482, 0.4274], ["O", 0.3433, 0.0573, 0.0399], ["O", 0.5167, 0.3169, 0.8684], ["Hf", 0.221, 0.0712, 0.9], ["Hf", 0.0009, 0.9215, 0.0058], ["O", 0.9263, 0.6677, 0.2936], ["Hf", 0.9984, 0.7804, 0.7643], ["Hf", 0.1965, 0.1082, 0.3757], ["Hf", 0.6058, 0.1274, 0.2079], ["Si", 0.8324, 0.0191, 0.2387], ["O", 0.0977, 0.808, 0.1159], ["Hf", 0.4824, 0.5817, 0.3799], ["O", 0.5774, 0.1518, 0.0266], ["O", 0.2079, 0.1358, 0.7284], ["Si", 0.8586, 0.1811, 0.7695], ["Hf", 0.4033, 0.5615, 0.6839], ["Hf", 0.9524, 0.0035, 0.506], ["Hf", 0.2937, 0.3046, 0.7317], ["O", 0.7807, 0.9801, 0.5514], ["O", 0.925, 0.9259, 0.18], ["O", 0.6425, 0.4648, 0.9829], ["O", 0.8167, 0.6053, 0.5591], ["O", 0.0884, 0.0665, 0.0068], ["O", 0.9089, 0.3149, 0.7492], ["O", 0.0654, 0.1506, 0.4858], ["O", 0.4869, 0.5463, 0.8341], ["O", 0.3109, 0.8874, 0.5677], ["O", 0.7777, 0.4954, 0.3421], ["O", 0.7791, 0.5975, 0.8371], ["O", 0.6314, 0.7823, 0.6645], ["O", 0.3235, 0.5281, 0.3519], ["O", 0.7198, 0.8066, 0.1748], ["Hf", 0.1276, 0.5438, 0.657], ["O", 0.9082, 0.0774, 0.3362], ["O", 0.0465, 0.8938, 0.6215], ["O", 0.6034, 0.8799, 0.458], ["O", 0.0921, 0.5033, 0.3628], ["O", 0.8932, 0.8325, 0.9021], ["O", 0.25, 0.2586, 0.3079], ["O", 0.4223, 0.4109, 0.0323], ["O", 0.9965, 0.5972, 0.7672], ["O", 0.7057, 0.2502, 0.2715], ["O", 0.3232, 0.8329, 0.1337], ["O", 0.9166, 0.1285, 0.6526], ["O", 0.6417, 0.7047, 0.9532], ["O", 0.4558, 0.232, 0.1932], ["O", 0.7018, 0.7122, 0.3874], ["Hf", 0.7598, 0.7844, 0.5301], ["Hf", 0.413, 0.2646, 0.3581], ["O", 0.6515, 0.2247, 0.5455], ["O", 0.5094, 0.6178, 0.5501], ["O", 0.5722, 0.6372, 0.2385], ["O", 0.5098, 0.9885, 0.6129], ["Hf", 0.4215, 0.2387, 0.0174], ["O", 0.3331, 0.9604, 0.8145], ["Hf", 0.6301, 0.0497, 0.5012], ["Hf", 0.7582, 0.6432, 0.225], ["Si", 0.7168, 0.585, 0.9667], ["Hf", 0.714, 0.0809, 0.9449], ["O", 0.4436, 0.7586, 0.3864], ["O", 0.1663, 0.7283, 0.7168], ["O", 0.1046, 0.9323, 0.4057], ["O", 0.0433, 0.6624, 0.5324], ["Hf", 0.3471, 0.0466, 0.6464], ["O", 0.6917, 0.4225, 0.6819], ["O", 0.2602, 0.4792, 0.7662], ["Si", 0.3591, 0.9674, 0.1578], ["Hf", 0.9326, 0.5356, 0.4327], ["O", 0.1617, 0.3501, 0.6232]]}, "run_times": ["r²SCAN and HSE06 on the channel's crystal in our DFT code (8 atoms): 8 s on 16 vCPUs (Intel Xeon).", "melt, quench and vibrations of the glass with PET-MAD, 6 runs (105 atoms): 2,193 to 2,435 s each on 4 vCPUs (AMD EPYC).", "r²SCAN relaxation of the glass in our DFT code, 6 runs (105 atoms): 224 to 977 s each on 16 vCPUs (AMD EPYC, Intel Xeon).", "levels of the glass in our DFT code, once with HSE06 and twice with dielectric-dependent PBE0, 6 runs (105 atoms): 405 to 776 s each on 16 vCPUs (AMD EPYC, Intel Xeon).", "melt and quench of the insulator on the channel with PET-MAD, 10 runs (270 atoms): 1,029 to 2,276 s each on 16 vCPUs (AMD EPYC).", "r²SCAN relaxation of the stack in our DFT code, 10 runs (366 atoms): 193 to 1,001 s each on 16 vCPUs (AMD EPYC, Intel Xeon)."]}